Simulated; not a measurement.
{"formula": "YMg2Au4Zn", "space_group": "R-3m", "property": "Mössbauer parameters", "of": {"nucleus": "197Au"}, "method": {"name": "r²SCAN", "program": "dft", "known_error": "Those of linear gold(I) were 11 to 38% too small, and those of square-planar gold(III) up to 1.9 mm/s off, most of all where the measured one is near zero."}, "notes": ["Spin–orbit coupling is left out, which can move the gradients at and beside Au. In our tests it moved some heavy elements' by next to nothing, and Bi's in Bi₂Se₃ by over half.", "The line was fitted to shifts from −1.47 to +2.45 mm/s, so one outside that range may be further off."], "caution": "Some of these results are doubtful; see the notes after them.", "values": {"sites": {"Au1": {"isomer_shift_mm_per_s": null, "quadrupole_splitting_mm_per_s": 0.35, "Vzz_1e21_V_per_m2": 3.31, "asymmetry": 0, "Vzz_axis": "along c (towards a neighbouring Mg)"}, "Au2": {"isomer_shift_mm_per_s": null, "quadrupole_splitting_mm_per_s": -0.14, "Vzz_1e21_V_per_m2": -1.32, "asymmetry": 0, "Vzz_axis": "along c (towards a neighbouring Zn)"}}}, "structure": {"cell": {"a": 4.547, "c": 25.28}, "sites": [["Y", "3a", 0, 0, 0], ["Mg", "6c", 0, 0, 0.2402], ["Au", "6c", 0, 0, 0.128], ["Au", "6c", 0, 0, 0.3941], ["Zn", "3b", 0, 0, 0.5]], "relaxed_in": "r²SCAN", "starting_structure": "a calculated one from the Alexandria database"}, "ground_state": {"method": "r²SCAN", "program": "dft", "energy_above_hull_meV_per_atom": 65, "magnetic_order": "none"}, "notes_on_the_results": {"notes": ["The parameters are for atoms at rest. Velocities are for the γ ray of 77.3 keV. The splitting has the sign of eQVzz, for the ground level's tabulated quadrupole moment Q of +547 mb (Stone, IAEA, INDC(NDS)-0833, 2021). A site's number counts its element's sites in the structure's order.", "At Au1 the isomer shift comes out as +3.42 mm/s.", "At Au2 the isomer shift comes out as +6.23 mm/s.", "At Au2, a coarser mesh of k-points changes the quadrupole splitting by 0.03 mm/s.", "By Löwdin's projections in the DFT code, Au1's d orbitals hold 9.79 electrons, and dxy + dx²−y² − (dxz + dyz)/2 − dz² is +0.01, with z along the axis of Vzz; Au2's d orbitals hold 9.72 electrons, and dxy + dx²−y² − (dxz + dyz)/2 − dz² is 0.00, with z along the axis of Vzz. These counts move charge from anions to cations, so they compare only between sites with like neighbours, and to about 0.03 electron. A positive imbalance makes Vzz more positive, but uneven p orbitals, which aren't counted, often outweigh it.", "The isomer shift is against a source in Pt, from the density at the nucleus by a straight line that is fitted to the measured shifts of 12 sites. It misses those by nearly a fifth of their range, so the shift isn't given as a value."]}, "run_times": {"this_property": ["r²SCAN single point with electric field gradients (8 atoms, 2,916 k-points): 1.9 min on 4 vCPUs (Intel Xeon).", "r²SCAN single point with electric field gradients on a coarser k-mesh as a check (8 atoms, 1,372 k-points): 86 s on 4 vCPUs (Intel Xeon).", "r²SCAN single point (8 atoms, 722 k-points): 41 s on 4 vCPUs (Intel Xeon).", "Together these used 16 vCPU-minutes."]}}